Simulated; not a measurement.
{"formula": "Mg2Ir3Sb", "space_group": "P-3m1", "property": "relaxed structure and formation energy", "method": {"name": "r²SCAN", "program": "our DFT code", "known_error": "On alloys and other crystals with few anions or none in our tests, it missed measured formation enthalpies by 0.05 eV per atom and volumes by 1.5% on average. Its competing phases and elements may have used any of our builds. Put on one zero, their energies agreed within 0.13 meV per atom in nine of ten, but about one magnetic run in fifty ended in another state."}, "notes": ["A learned potential took the relaxation's first steps, and DFT finished it. No distortion of lower symmetry was looked for, except any that an order of spins or orbitals brings, so the crystal may be unstable against one.", "The values with spin–orbit coupling rest on a further run, with no atom moved. All the others leave it out. In our tests on six compounds, our DFT code and VASP differed by 0.01 eV per atom on average in the coupling's effect on the formation energy.", "The hull is built from a list of measured and predicted phases of these elements, in the same method. Most of those were relaxed by a learned potential and then loosely by DFT, which in a few left the potential's cell as it was.", "In our tests the cohesive energies of 22 transition metals missed by 0.4 eV per atom on average, and a compound carries its elements' errors in proportion.", "The states at the Fermi level are averaged over about 0.1 eV.", "A label such as Ir1 counts that element's sites, in the structure's order.", "The formation energy is relative to hcp Mg, fcc Ir and rhombohedral Sb.", "Our list of phases has no other structure of this formula, so none was compared."], "values": {"formation_energy_eV_per_atom": -0.356, "energy_above_hull_meV_per_atom": 50, "cohesive_energy_eV_per_atom": 4.91, "band_gap_eV": 0.0, "states_at_fermi_level_per_eV_per_atom": 0.31, "unenhanced_sommerfeld_coefficient_mJ_per_K2_per_mol_of_atoms": 0.73, "density_g_per_cm3": 13.45, "volume_Å3_per_atom": 15.37, "magnetic_order": "none", "formation_energy_with_spin_orbit_eV_per_atom": -0.323, "band_gap_with_spin_orbit_eV": 0.0, "states_at_fermi_level_with_spin_orbit_per_eV_per_atom": 0.29, "dimensions_of_bonding": 3, "is_polar": false, "nearest_neighbours_Å": {"Mg–Ir": 2.67, "Ir–Sb": 2.7}, "neighbours": {"Mg": "8 Ir at 2.67 to 2.76 Å, 3 Mg at 3.03 Å and 3 Sb at 3.18 Å", "Ir1": "6 Mg at 2.69 Å, 2 Sb at 2.71 Å and 6 Ir at 3.16 Å", "Ir2": "5 Mg (1 at 2.67, 1 at 2.75 and 3 at 2.76 Å), 3 Sb at 2.70 Å and 6 Ir (3 at 3.08 and 3 at 3.16 Å)", "Sb": "8 Ir (6 at 2.70 and 2 at 2.71 Å) and 6 Mg at 3.18 Å"}, "lowest_mixture_of_other_formulas": [{"formula": "Mg2Ir3", "space_group": "C2/m", "share_of_atoms": 0.625, "formation_energy_eV_per_atom": -0.377, "structure_is_from": "the Materials Project"}, {"formula": "MgIrSb", "space_group": "Fm-3m", "share_of_atoms": 0.25, "formation_energy_eV_per_atom": -0.463, "structure_is_from": "our own calculations"}, {"formula": "IrSb2", "space_group": "P2_1/c", "share_of_atoms": 0.125, "formation_energy_eV_per_atom": -0.434, "structure_is_from": "the Materials Project"}], "energy_above_that_mixture_meV_per_atom": 50}, "structure": {"cell": {"a": 4.436, "c": 5.412}, "sites": [["Mg", "2d", "1/3", "2/3", 0.1504], ["Ir", "1a", 0, 0, 0], ["Ir", "2d", "1/3", "2/3", 0.6579], ["Sb", "1b", 0, 0, 0.5]], "relaxed_in": "r²SCAN", "before_relaxation": {"source": "a calculated one from the Open Quantum Materials Database", "space_group": "P-3m1", "cell": {"a": 4.469, "c": 5.448}, "sites": [["Mg", "2d", "1/3", "2/3", 0.1514], ["Ir", "1a", 0, 0, 0], ["Ir", "2d", "1/3", "2/3", 0.6587], ["Sb", "1b", 0, 0, 0.5]]}}, "notes_on_the_results": {"notes": ["No lower state came from starting with parallel spins."]}, "run_times": {"relaxation_and_ground_state": ["The learned potential PET-MAD, first guess at the structure, which DFT may not use (6 atoms): 15 s on 4 vCPUs (AMD EPYC).", "Our DFT code, r²SCAN single point, 5 runs (6 atoms): from 10 s (448 k-points, light settings) to 16 s (448 k-points, spin-polarised, light settings) on 4 vCPUs (Intel Xeon), summing to 70 s.", "Our DFT code, r²SCAN relaxation (6 atoms, 525 k-points, 5 steps): 17 s on 4 vCPUs (Intel Xeon).", "Our DFT code, r²SCAN single point with band energies (6 atoms, 486 k-points, bands at 231 k-points): 23 s on 4 vCPUs (Intel Xeon).", "Our DFT code, r²SCAN single point with density of states (6 atoms, 243 k-points, 1,944-point k-mesh for the density of states): 14 s on 4 vCPUs (Intel Xeon).", "Our DFT code, r²SCAN+SOC single point with density of states (6 atoms, 243 k-points, 1,944-point k-mesh for the density of states): 23 s on 16 vCPUs (Intel Xeon).", "Together these used 15 vCPU-minutes."]}}